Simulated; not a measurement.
{"formula": "CaV2O6", "space_group": "C2/m", "property": "relaxed structure and ground state", "method": {"name": "r²SCAN", "program": "dft", "in_general": "The crystal is relaxed with density functional theory in a plane-wave PAW code, using r²SCAN, a meta-GGA functional, with spin. DFT starts from a learned potential's guess (PET-MAD or PET-OMat) where that lies near the starting structure, and from the starting structure too where the guess goes far. A few collinear magnetic orders are tried wherever a moment survives, and the relaxation keeps the starting symmetry unless such an order lowers it. All this is at 0 K, for perfectly ordered crystals, without zero-point energy, spin–orbit coupling, a Hubbard U or long-range dispersion forces."}, "values": {"volume_Å3_per_atom": 14.17, "density_g_per_cm3": 3.1, "formation_energy_eV_per_atom": -2.817, "cohesive_energy_eV_per_atom": 5.98, "band_gap_eV": 3.2, "least_direct_gap_eV": 3.23, "magnetic_order": "none"}, "structure": {"cell": {"a": 10.114, "b": 3.636, "c": 7.131, "beta": 103.5}, "sites": [["Ca", "2a", 0, 0, 0], ["V", "4i", 0.2362, 0, 0.6712], ["O", "4i", 0.0902, 0, 0.7284], ["O", "4i", 0.246, 0, 0.3964], ["O", "4i", 0.3601, 0, 0.874]], "relaxed_in": "r²SCAN", "starting_structure": "a calculated one from the Materials Project", "before_relaxation": {"space_group": "C2/m", "cell": {"a": 10.053, "b": 3.643, "c": 7.138, "beta": 104.05}, "sites": [["Ca", "2a", 0, 0, 0], ["V", "4i", 0.2327, 0, 0.6695], ["O", "4i", 0.0832, 0, 0.723], ["O", "4i", 0.2498, 0, 0.3978], ["O", "4i", 0.3567, 0, 0.8769]]}}, "notes_on_the_results": {"notes": ["Relaxed CaV₂O₆: space group C2/m, 9 atoms in the primitive cell, 14.17 Å³ per atom, 3.10 g/cm³", "Neighbours: Ca has 6 O (2 at 2.33 and 4 at 2.35 Å) [CaO₆ octahedron, angles 79 to 101°]. V has 5 O (2 at 1.62 to 1.68 and 3 at 1.90 to 1.99 Å, the nearest two 109° apart). O1 has 1 V at 1.62 Å and 1 Ca at 2.33 Å. O2 has 3 V (2 at 1.90 and 1 at 1.99 Å). O3 has 1 V at 1.68 Å and 2 Ca at 2.35 Å. The shortest V–V distance is 3.11 Å, Ca–V 3.61 Å and Ca–Ca 3.64 Å.", "DFT ends in this structure both from the starting structure and from a learned potential's guess.", "Formation energy: −2.817 eV per atom, from fcc Ca (space group Fm-3m), bcc V (space group Im-3m) and O₂ molecules.", "Magnetism: no moments survive from a start with parallel spins.", "Band gap (r²SCAN): 3.20 eV, indirect, from the zone-boundary point k = (1, 0, 0) to the zone-boundary point k = (0.5, 0.5, 0). The least direct gap is 3.23 eV, at the zone-boundary point k = (1, 0, 0). Here k is in the reciprocal axes of the conventional cell."]}, "run_times": {"this_calculation": ["r²SCAN single point, 3 runs (9 atoms): from 6 s (80 k-points, spin-polarised) to 13 s (300 k-points) on 4 vCPUs, summing to 26 s.", "r²SCAN relaxation, 3 runs (9 atoms): from 4 s (100 k-points, 2 steps) to 15 s (80 k-points, 9 steps) on 4 vCPUs, summing to 32 s.", "r²SCAN single point with band energies, 2 runs (9 atoms, 100 k-points): 4 s (bands at 13 k-points) and 15 s (bands at 154 k-points) on 4 vCPUs.", "Together these used 5.1 vCPU-minutes."]}}